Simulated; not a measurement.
{"kind": "the pinning of a ferroelectric domain wall by a point defect", "material": "AlN", "phase": "wurtzite (P6₃mc), whose non-polar parent has flat hexagonal layers. That phase is assumed, and needn't be the stable one, nor switch in practice", "condition": "on its own relaxed lattice", "wall": "180° wall on (10-10), the zigzag inversion boundary IDB*", "defect": "B in place of Al paired with Sc in place of Al, neutral", "site": "at (0.333, 0.667, 0) and (−0.667, −0.333, 0) of the non-polar parent's cell", "method": "Plane-wave PAW DFT at 0 K, with no applied field and no zero-point energy, in our DFT code, whose builds are named with the runs below. The main method is r²SCAN+rVV10, on whose forces the structures were relaxed. The periodic cell has 216 sites and two walls, and is 24 Å long. Its vectors are held at the clean cell's, midway through a step. The defect repeats every 9.3 Å along the wall, one to 93 Å², and every energy is for that area. One wall was put at 4 places, 2.7 Å apart. At each, the defect began on its own site, wherever the switching had carried that, and its diffusion wasn't searched. Deep in a domain the defect lies 7.6 Å or more from either wall. Each time DFT relaxed it, the learned potential PET-MAD then relaxed 11 shaken copies, and DFT tried the lowest other forms that it found, and those from the wall's other places, if any. A wall's stated distance leaves out any slide or lean of under a fifth of a step. At its lowest place, the host's moves and any empty site count from a clean cell whose wall lies only about there, which can shift them by 0.1 Å or more. A climbing elastic band joins each place to the next. It began on the clean wall's path, and on another too where PET-MAD found a lower one from other orders of the moving rows. The wall was held flat, so that all the rows of atoms in one plane reverse together, and PET-MAD proposed the band's steps. A wall that moves row by row meets lower barriers. The values in r²SCAN, PBEsol, LDA and HSE06 are single points on the main method's structures, stretched to each one's own lattice, which tend to agree better than separate relaxations would. Our DFT code's energies are on a shifted 2×2×1 k-mesh, at a cutoff of 540 eV (510 in HSE06). Its search for lower electronic states was on for each of those points, which were closed shells, without spin.", "numerical_checks": "For 55 cases in AlN, GaN and ZnO, a cell of 1.5 or 2 times the area, with longer columns, changed 54 bindings by 0.012 eV on average (7% of their mean size, and 0.15 eV at most, though some under 0.04 eV rose by half or more), and one by 0.22 eV, or 46% (GaN's N vacancy with a charge of +3, which took another form in the wider cell). But the barrier through the defect, less the clean wall's, fell in 46 of the 47 that have one, on average by about 100% of its mean size, and in nine enough to change its sign. For three defects in PbTiO₃, at 2.25 times the area, those two changes were 27% and 87%. For six at HfO₂'s Pbca wall, at twice the area, they were 7% and 104%, and for a charged vacancy the second changed sign. At another of HfO₂'s (010) walls three bindings fell by 8 to 38%, most for a charged vacancy that had held the wall partway through a step. So barriers, and such bindings, hold only for the cell that is named. Other walls of fluorites, and the niobates, hadn't been compared so. In 16 cases VASP's bindings on the same structures differed by 4% on average. Three times as many shaken copies changed none of 15 defects in AlN, HfO₂ and PbTiO₃ by over 1 meV, but shakes can miss a lower form altogether. Only fluorites can have had such starts, and the method says if they did. ", "series": ["The 180° wall on (10-10), the zigzag inversion boundary IDB*, in AlN, on its own relaxed lattice, with a defect at (0.333, 0.667, 0) and (−0.667, −0.333, 0) of the non-polar parent's cell, in a supercell of 216 sites, changing the defect"], "lab_check": "No measured barrier or binding energy was found, nor any directly measured wall energy, so those are unchecked. The main method met five of six marks on walls' structure and gap, which were set beforehand. At GaN's (10-10) wall one domain's Ga layers lie 7.5 pm along c from the other's N layers, against a measured 8 ± 1 (7% less), and the wall expands by 4.7 pm, against 0 ± 4, which is the miss (1.7% of the planes' spacing; Labat et al., doi:10.1021/acsnano.5b03857). That plane is lower than (11-20), as is seen. The gap there is unchanged within 0.4%, where luminescence suggests a fall of 0.55% (arXiv:1607.04036). That met its mark only barely, so small changes of a gap shouldn't be trusted. In GaN with 31% Sc, the steps between facing columns are 2% larger for the metals, and 15% smaller for N, than those imaged in a film that its authors modelled at that share (arXiv:2312.08645).", "frame": "The wall lies in the xy plane, with the domain A above it and B below, and a step moves it upwards, so that B grows. From the non-polar parent, A's cations are shifted against its anions towards +x, and B's towards −x, and at a 90° wall both towards +z as well. A row is a line of atoms along x.", "meanings": "The binding energy is how far the lowest of the wall's places lies below the defect deep in the domain that it prefers. It's about zero or negative for a defect that repels the wall. The highest climb is the largest rise from any place to a later one as the wall passes, where steps beyond those calculated are taken to have the clean barrier.", "binding_energy_eV": {"r²SCAN+rVV10": 0.191, "r²SCAN": 0.196, "PBEsol": 0.185, "LDA": 0.181, "HSE06": 0.201}, "energy_deep_in_B_less_that_deep_in_A_eV": {"r²SCAN+rVV10": 0.0, "r²SCAN": 0.0, "PBEsol": 0.0, "LDA": 0.0, "HSE06": 0.0}, "clean_wall's_barrier_eV": {"r²SCAN+rVV10": 3.109, "r²SCAN": 3.11, "PBEsol": 2.868, "LDA": 2.976, "HSE06": 3.071}, "highest_climb_to_pass_the_defect_upwards_and_downwards_eV": {"r²SCAN+rVV10": [3.3, 3.3], "r²SCAN": [3.306, 3.306], "PBEsol": [3.053, 3.053], "LDA": [3.157, 3.157], "HSE06": [3.271, 3.271]}, "agreement": "The methods agree on the sign of the defect's binding energy to the wall, and span 10% of the largest value. The methods agree on the sign of the highest climb to pass the defect, in the harder direction, less the clean wall's barrier, and span 10% of the largest value.", "as_the_wall_passes": {"states": ["defect deep in A", "wall 4.9 Å below the pair's middle", "top of band 1", "wall 2.2 Å below the pair's middle", "top of band 2", "wall 0.4 Å above the pair's middle", "top of band 3", "wall 3.1 Å above the pair's middle", "defect deep in B"], "energies_eV": {"r²SCAN+rVV10": [0.0, -0.011, 3.107, -0.097, 2.826, -0.191, 2.754, -0.079, 0.0], "r²SCAN": [0.0, -0.011, 3.107, -0.09, 2.834, -0.196, 2.745, -0.076, 0.0], "PBEsol": [0.0, -0.008, 2.858, -0.106, 2.562, -0.185, 2.552, -0.089, 0.0], "LDA": [0.0, -0.009, 2.969, -0.112, 2.654, -0.181, 2.66, -0.09, 0.0], "HSE06": [0.0, -0.009, 3.057, -0.1, 2.787, -0.201, 2.72, -0.085, 0.0]}}, "in_r²SCAN+rVV10": {"clean_wall_energy_mJ_per_m2": 257, "single_domain": {"lattice_Å": {"a": 3.104, "c": 4.973}, "change_of_polarisation_as_the_wall_passes_by_Berry_phases_µC_per_cm2": 269.7}, "deep_in_A": {"B in place of Al": {"distances_to_the_nearest_counter_ions_Å": [1.61, 1.66, 1.68, 1.72, 3.14], "Bader_charge": 2.18}, "Sc in place of Al": {"distances_to_the_nearest_counter_ions_Å": [2.02, 2.05, 2.07, 2.07, 2.93], "Bader_charge": 1.88}, "from_the_first_part_to_the_second_Å": [-0.09, 1.58, -2.65], "furthest_move_of_a_host_atom": "N, by 0.34 Å"}, "deep_in_B": {"B in place of Al": {"distances_to_the_nearest_counter_ions_Å": [1.61, 1.66, 1.68, 1.72, 3.14], "Bader_charge": 2.18}, "Sc in place of Al": {"distances_to_the_nearest_counter_ions_Å": [2.02, 2.05, 2.07, 2.07, 2.93], "Bader_charge": 1.88}, "from_the_first_part_to_the_second_Å": [0.09, 1.58, -2.65], "furthest_move_of_a_host_atom": "N, by 0.34 Å"}, "at_the_lowest_of_the_wall's_places": {"B in place of Al": {"distances_to_the_nearest_counter_ions_Å": [1.6, 1.65, 1.66, 1.73, 3.22], "Bader_charge": 2.2}, "Sc in place of Al": {"distances_to_the_nearest_counter_ions_Å": [2.0, 2.06, 2.07, 2.07, 2.94], "Bader_charge": 1.89}, "from_the_first_part_to_the_second_Å": [-0.74, 1.58, -2.69], "furthest_move_of_a_host_atom": "N, by 0.35 Å"}}, "from_the_last_filled_level_to_the_first_empty_one_on_the_k-mesh_deep_in_A_deep_in_B_and_at_the_lowest_place_eV": {"r²SCAN+rVV10": [5.15, 5.16, 5.23], "HSE06": [6.1, 6.1, 6.12], "with_the_walls_and_no_defect": {"r²SCAN+rVV10": 5.5, "HSE06": 6.26}}, "structure_in_r²SCAN+rVV10": {"about": "The atoms within 3.9 Å of the first-named part of the defect at the lowest of the wall's places, in Å from it.", "atoms": ["B 0.000 0.000 0.000", "N -0.212 -0.069 -1.582", "N -0.607 -1.325 0.770", "N 1.653 0.053 0.065", "N -0.610 1.439 0.734", "Al 1.682 0.030 -1.812", "Al 2.356 -1.494 0.858", "Al 2.354 1.604 0.861", "Al -0.081 -1.452 2.611", "Al -0.111 -3.003 -0.022", "Al -2.527 -1.439 0.794", "Al -0.087 1.574 2.593", "Al -2.529 1.571 0.783", "Al -0.084 3.145 0.008", "Al -0.813 -1.488 -2.676", "Sc -0.737 1.578 -2.694", "N -3.214 0.062 -0.047", "N 1.803 -3.043 -0.024", "N 1.807 -1.489 2.655", "N -0.225 -3.042 -1.890", "N 1.802 1.614 2.654", "N -0.683 0.065 3.530", "N 1.830 3.166 -0.003", "N -0.176 3.296 -1.833", "Al -3.331 0.063 -1.909", "N 2.269 -1.482 -2.754", "N 2.203 1.601 -2.750"]}, "run_times": ["r²SCAN+rVV10 relaxation of the unit cell in our DFT code, with starts or steps proposed by the learned potential PET-MAD, and its Berry phases (4 atoms): 26 s on 8 vCPUs (AMD EPYC).", "r²SCAN+rVV10 relaxations and elastic bands of a clean wall in our DFT code, with starts or steps proposed by the learned potential PET-MAD (36 atoms): 259 s on 8 vCPUs (AMD EPYC).", "r²SCAN+rVV10 single points in our DFT code, with a search for lower electronic states, 2 runs (36 to 216 atoms): 39 to 346 s each on 8 vCPUs (AMD EPYC).", "r²SCAN+rVV10 relaxations and elastic bands of the clean wall in the defect's cell, in our DFT code, with starts or steps proposed by the learned potential PET-MAD (216 atoms): 1,138 s on 16 vCPUs (AMD EPYC).", "r²SCAN+rVV10 relaxations of the defect with the wall at one place, in our DFT code, with starts or steps proposed by the learned potential PET-MAD, 6 runs (216 atoms): 105 to 148 s each on 16 vCPUs (AMD EPYC).", "r²SCAN+rVV10 relaxations in our DFT code, where the defect's forms at the wall's places differed, from each other's: 6 s on 16 vCPUs (AMD EPYC).", "r²SCAN+rVV10 elastic bands of one step of the wall, in our DFT code, with starts or steps proposed by the learned potential PET-MAD, 3 runs (216 atoms): 745 to 1,400 s each on 16 vCPUs (AMD EPYC).", "r²SCAN relaxation of the unit cell in our DFT code, with starts or steps proposed by the learned potential PET-MAD, and its Berry phases (4 atoms): 22 s on 8 vCPUs (AMD EPYC).", "r²SCAN single points in our DFT code, with a search for lower electronic states (216 atoms): 166 s on 8 vCPUs (AMD EPYC).", "PBEsol relaxation of the unit cell in our DFT code, with starts or steps proposed by the learned potential PET-MAD, and its Berry phases (4 atoms): 20 s on 8 vCPUs (AMD EPYC).", "PBEsol single points in our DFT code, with a search for lower electronic states (216 atoms): 149 s on 8 vCPUs (AMD EPYC).", "LDA relaxation of the unit cell in our DFT code, with starts or steps proposed by the learned potential PET-MAD, and its Berry phases (4 atoms): 17 s on 8 vCPUs (AMD EPYC).", "LDA single points in our DFT code, with a search for lower electronic states (216 atoms): 111 s on 8 vCPUs (AMD EPYC).", "HSE06 relaxation of the unit cell in our DFT code, with starts or steps proposed by the learned potential PET-MAD (4 atoms): 19 s on 8 vCPUs (AMD EPYC).", "HSE06 single points in our DFT code, with a search for lower electronic states, 2 runs (216 atoms): 57 to 107 s each on one H200.", "r²SCAN+rVV10 single points in our DFT code, with a search for lower electronic states (216 atoms): 792 s on 16 vCPUs (AMD EPYC).", "r²SCAN single points in our DFT code, with a search for lower electronic states (216 atoms): 658 s on 16 vCPUs (AMD EPYC).", "PBEsol single points in our DFT code, with a search for lower electronic states (216 atoms): 200 s on 16 vCPUs (AMD EPYC).", "LDA single points in our DFT code, with a search for lower electronic states (216 atoms): 219 s on 16 vCPUs (AMD EPYC)."]}